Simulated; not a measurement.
{"formula": "HfZrSnC", "space_group": "P-3m1", "property": "Bader charges", "method": {"name": "r²SCAN, with Bader's analysis of the density", "program": "our DFT code", "known_error": "In our tests on over 100 crystals, our DFT code's and VASP's mean charges of an element differed by 0.01 e in the median, and by about 0.3 e at most, in perchlorates, where our DFT code's match a calculation with all the electrons."}, "notes": ["Sites are numbered by element in the order of the structure's list, and are given only where an element's atoms differ by 0.05 e or more.", "A Bader charge is not an oxidation state: in a salt it's usually smaller, and in an alloy it also counts how the atoms share the space.", "Our own script averages the atoms' charges, and gives any maximum of the density on a bond between two like atoms of a non-metal or metalloid to those atoms.", "Electrons between the atoms, as in an electride, count as an atom's unless the density has a maximum there.", "The values leave out spin–orbit coupling."], "structure": {"cell": {"a": 3.35, "c": 14.562}, "sites": [["Hf", "2d", "1/3", "2/3", 0.0838], ["Zr", "2d", "1/3", "2/3", 0.4136], ["Sn", "2d", "1/3", "2/3", 0.7526], ["C", "1a", 0, 0, 0], ["C", "1b", 0, 0, 0.5]], "relaxed_in": "r²SCAN", "starting_structure": "a calculated one from the Open Quantum Materials Database"}, "values": {"mean_charges_e": {"Hf": 1.65, "Zr": 1.6, "Sn": -1.0, "C": -2.25}, "charges_of_unlike_sites_e": {"C1": -2.29, "C2": -2.2}, "mean_basin_volumes_Å3": {"Hf": 13.9, "Zr": 14.1, "Sn": 28.1, "C": 14.6}}, "ground_state": {"method": "r²SCAN", "program": "our DFT code", "energy_above_hull_meV_per_atom": 10, "magnetic_order": "none"}, "run_times": {"this_property": ["Our DFT code, r²SCAN single point with Bader charges (8 atoms, 900 k-points): 44 s on 4 vCPUs (Intel Xeon)."]}}